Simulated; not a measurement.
{"formula": "Sr2UMoO6", "space_group": "P2_1/c", "property": "electric field gradients and quadrupole couplings", "method": {"name": "r²SCAN+U (U = 1 eV on uranium and 2.7 eV on Mo)", "program": "dft", "known_error": "In our tests on 74 crystals, none a known magnet or with a U, 83 quadrupole couplings lay typically 10% from the measured ones, but small ones can be far off, and in four salts with nearly degenerate d orbitals Fe's Mössbauer splittings were mostly 1.6 to 3 times too large."}, "notes": ["The gradients are for atoms at rest. Vzz is the tensor's principal value of largest size. A coupling is the size of eQVzz/h, for the isotope's tabulated quadrupole moment Q (Stone, IAEA, INDC(NDS)-0833, 2021). A site's number counts its element's sites in the structure's order.", "Spin–orbit coupling is left out, which can move the gradients at and beside U. In our tests it moved some heavy elements' by next to nothing, and Bi's in Bi₂Se₃ by over half.", "The gradients are those of the magnetic state, whose order, uneven filling of the orbitals or slight distortion can give a site a gradient or an asymmetry that the structure's symmetry forbids. Where it makes a site's atoms differ, the largest is given. An NQR line leaves out the hyperfine field of that order, which would split it.", "The remaining notes are on the crystal's structure and ground state.", "The ground state's moments on uranium are the spins alone, without the orbital moments that spin–orbit coupling brings. The real moments on uranium, and their order, may be quite different, or they may vanish.", "The gap in r²SCAN+U may be too narrow, but a U on Mo or W can also open a gap in a crystal that is really a metal.", "r²SCAN+U can choose the wrong magnetic order, or give one to a crystal that really has none."], "caution": "The crystal's structure or ground state is in some doubt; see the notes after the results.", "structure": {"cell": {"a": 5.855, "b": 5.929, "c": 10.139, "beta": 125.04}, "sites": [["Sr", "4e", 0.2605, 0.039, 0.7512], ["U", "2a", 0, 0, 0], ["Mo", "2d", 0.5, 0, 0.5], ["O", "4e", 0.1665, 0.026, 0.2514], ["O", "4e", 0.257, 0.7093, 0.0464], ["O", "4e", 0.3356, 0.2103, 0.0429]], "relaxed_in": "r²SCAN+U (U = 1 eV on uranium and 2.7 eV on Mo)", "starting_structure": "a calculated one from the Alexandria database"}, "values": {"sites": {"Sr": {"Vzz_1e21_V_per_m2": -4.8, "asymmetry": 0.3, "isotope": "87Sr", "quadrupole_coupling_size_MHz": 35.4, "highest_NQR_line_MHz": 5.86}, "U": {"Vzz_1e21_V_per_m2": null}, "Mo": {"Vzz_1e21_V_per_m2": 0.57, "asymmetry": 0.68, "isotope": "95Mo", "quadrupole_coupling_size_MHz": 0.302, "highest_NQR_line_MHz": 0.084}, "O1": {"Vzz_1e21_V_per_m2": 2.47, "asymmetry": 0.22, "Vzz_axis": "towards a neighbouring Mo", "isotope": "17O", "quadrupole_coupling_size_MHz": 1.53, "highest_NQR_line_MHz": 0.454}, "O2": {"Vzz_1e21_V_per_m2": 2.32, "asymmetry": 0.61, "Vzz_axis": "towards a neighbouring Mo", "isotope": "17O", "quadrupole_coupling_size_MHz": 1.44, "highest_NQR_line_MHz": 0.406}, "O3": {"Vzz_1e21_V_per_m2": 2.23, "asymmetry": 0.66, "Vzz_axis": "towards a neighbouring Mo", "isotope": "17O", "quadrupole_coupling_size_MHz": 1.38, "highest_NQR_line_MHz": 0.387}}}, "ground_state": {"method": "r²SCAN+U", "program": "dft", "energy_above_hull_meV_per_atom": 0, "magnetic_order": "ferromagnetic"}, "notes_on_the_results": {"notes": ["In 10²¹ V/m², Vzz comes out as +6.71 (asymmetry 0.27) at U. That isn't given as a value, since the f shell may be partly filled, and this calculation can't be relied on for which of its orbitals are filled.", "By Löwdin's projections, O1's p orbital along the axis of Vzz holds 1.58 electrons, and the two across it 1.66 each on average; O2's p orbital along the axis of Vzz holds 1.58 electrons, and the two across it 1.66 each on average; O3's p orbital along the axis of Vzz holds 1.58 electrons, and the two across it 1.66 each on average. These counts move charge from anions to cations, so they compare only between sites with like neighbours, and to about 0.03 electron. In our tests an imbalance of under 0.2 electron followed the gradient poorly.", "The remaining notes are on the crystal's structure and ground state.", "The lowest calculated mixture of competing phases rests on the fitted energy of Mo, with which that metal's compounds are usually off by 0.1 eV for each of its atoms, and seldom by over 0.3. Alloys and other metal-rich compounds of Mo are left out in r²SCAN+U, and one of them might lower the mixture.", "The electrons with a U may settle in several states, and this is the lowest that a search found in this cell."]}, "run_times": {"this_property": ["r²SCAN+U single point with electric field gradients (20 atoms, 160 k-points, spin-polarised): 37 s on 16 vCPUs (AMD EPYC).", "r²SCAN+U single point (20 atoms, 160 k-points, spin-polarised): 48 s on 16 vCPUs (AMD EPYC).", "Together these used 23 vCPU-minutes."]}}